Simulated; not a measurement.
{"formula": "Ni4Pd5", "space_group": "Immm", "property": "magnetic moments under pressure", "method": {"name": "r²SCAN, from cells of slightly less and more volume with the shape and atoms relaxed, at 0 K", "program": "dft", "known_error": "In our tests of r²SCAN on three strongly magnetic metals, the net moment's fall with pressure was within 12% of the measured one in two of them, but three times too small in YFe₂, and in 29 crystals whose d ln m/d ln V was 1 or more, another meta-GGA found no magnetic order in half, and typically differed by a factor of two in the rest."}, "notes": ["The remaining notes are on the crystal's structure and ground state.", "r²SCAN can give a metal moments that are too large, or that the real one lacks, and can choose the wrong order."], "structure": {"cell": {"a": 2.711, "b": 8.082, "c": 10.902}, "sites": [["Ni", "8l", 0, 0.3265, 0.3345], ["Pd", "2a", 0, 0, 0], ["Pd", "4g", 0, 0.331, 0], ["Pd", "4i", 0, 0, 0.3164]], "relaxed_in": "r²SCAN", "starting_structure": "a calculated one from the Alexandria database"}, "values": {"log_moment_slope_with_log_volume": 0.45, "hydrostatic_bulk_modulus_GPa": 178}, "ground_state": {"method": "r²SCAN", "program": "dft", "energy_above_hull_meV_per_atom": 30, "magnetic_order": "ferromagnetic"}, "notes_on_the_results": {"notes": ["With 2% less and more volume (steps of 0.02 in ln V), and the shape and atoms relaxed, in the same magnetic order, the pressure changes by +3.75 and −3.37 GPa, which is a bulk modulus of 178 GPa. Each 1% of volume changes a by 0.33%, b by 0.32% and c by 0.35%.", "The integral of the spin density's size, which is 0.68 μB per atom, changes by −0.94% when squeezed and by +0.85% when stretched, so d ln m/d ln V is 0.45. The net moment changes by −0.045 and +0.041 μB per formula unit."]}, "run_times": {"this_property": ["r²SCAN relaxation in a fixed cell, 8 runs (9 atoms, 864 k-points, spin-polarised): from 31 s (2 steps) to 47 s (4 steps) on 16 vCPUs (AMD EPYC), summing to 5.0 min."]}}